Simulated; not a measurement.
{"title": "Co-reactant's ligand exchange, on α-cristobalite SiO₂(101) with 4.9 single silanols per nm²: first SiH₂I₂ binds at O–H and loses I as HI; and in this step NH₃ replaces the grafted group's H with NH₂, releasing H₂", "sort": "co-reactant's ligand exchange", "process": "Steps of this sort occur in a co-reactant's half-cycle of atomic layer deposition. These molecules and this surface are one of many combinations that were calculated for comparison, and need not be a working process.", "equation": "O–SiH₂I* + NH₃ → O–SiHI(NH₂)* + H₂", "notation": "A star marks what is bound to the surface. The atoms before a grafted atom count the surface's hydrogens that its ligands have taken, and it may be bonded to more.", "surface": "α-cristobalite SiO₂(101) with 4.9 single silanols per nm², carrying the product of O–H* + SiH₂I₂ → O–SiH₂I* + HI. Its Si atom is bonded to one O of the face's own", "molecules": ["SiH₂I₂, diiodosilane", "NH₃, ammonia", "H₂, hydrogen"], "series": [{"series": "on α-cristobalite SiO₂(101) with 4.9 single silanols per nm²: first SiH₂I₂ binds at O–H and loses I as HI; and in this step NH₃ replaces the grafted group's L with NH₂, releasing HL", "what_changes": "which ligand L reacts", "here": "H"}, {"series": "on α-cristobalite SiO₂(101) with 4.9 single silanols per nm²: first SiH₂I₂ binds at O–H and loses I as HI; and in this step HY replaces the grafted group's H with Y, releasing H₂", "what_changes": "the molecule HY", "here": "NH₃"}], "method": {"slab": "The slab was cut from the bulk crystal, with two sheets of tetrahedra. Its lowest layers are held at the bulk's places, and their cut bonds are capped with H. Its top was annealed with the learned potential PET-MAD-S 1.6, and r²SCAN+rVV10 then chose among several forms. The cell has r²SCAN+rVV10's own lattice constants. For this record DFT relaxed all but the 40 held atoms of the slab's 115 (Si₃₃H₁₇O₆₄I), in a periodic cell of 12.86 by 12.86 Å at 99° (1.63 nm²) that is 25 Å high. Any DFT that went into making the slab beforehand, as for its lattice constants, was done in our DFT code, another plane-wave PAW code.", "dft": "Plane-wave PAW DFT in VASP 6.6.1, with a cutoff of 500 eV, the Γ point alone, Gaussian smearing of 0.01 eV and a dipole correction. Each gas is one molecule in a box, at the same cutoff. The PAW datasets are VASP's H_GW, I, N_GW_new, O_GW_new and Si, whose projectors are applied in real space on slabs. Structures were converged on r²SCAN+rVV10's own forces, to 0.03 eV/Å unless a doubt says otherwise, by our optimiser, in which a learned potential only chooses the next point. Each energy is then a single point from a fresh start, with its total moment held at a whole number. Where a closed shell on a slab had orbitals that polarise easily, or a narrow gap, a start with opposed moments was tried too, and a triplet if that won, if the gap was narrow or, in r²SCAN+rVV10, if one atom had filled and empty levels close together. A molecule with a small gap was tried at other total moments. Other methods began from r²SCAN+rVV10's moments, and on a slab kept an open shell's total. The lowest state is given, and that search can miss a lower one. The values in HSE06-D3(BJ), rev-vdW-DF2 and RPBE are such single points on r²SCAN+rVV10's structures, and not those methods' own minima or saddles. RPBE has no dispersion term, so can put a state that dispersion binds, as it does a large adsorbed molecule, far too high. Short launches in RPBE start each run, seed its spins, and print the charges of r²SCAN+rVV10's orbitals, which they then hold still. Their energies and forces, of which VASP can warn, aren't used.", "search": "Paths were searched with the potential PET-MAD (PET-MAD-S 1.6, learned from r²SCAN without spin), with D3(BJ) added. From 6 choices of reacting atoms it relaxed 219 poses with the bonds half made, tried to climb from 32 of them to saddles, and drove the bonds from 20 other starts, and found 37 paths, repeats included. The choices were of these sorts: at the grafted Si, with the molecule's hydrogen going straight to the H; at the grafted Si, with the molecule's proton passed on by an OH bonded to one Si. A second learned potential made 171 further searches for saddles and relaxed 200 poses of the adsorbed gas. 8 of the lowest paths were then tried in DFT. The record gives one that runs downhill from the gas if there is one, and otherwise the lowest, preferring those without side reactions. Each saddle has a negative curvature in DFT, and was followed down on both sides. A lower path, or another reaction altogether, may exist. Any barrier between the gas and the path's start wasn't searched for in DFT.", "clusters": "A value “on a cluster” is the slab's in HSE06-D3(BJ), plus the named method's less HSE06-D3(BJ)'s on H10INO2Si2, which is cut from each structure around the reacting atoms, with H on its 4 cut bonds. A gas is its own cluster. Those runs are PySCF's, all-electron and scalar-relativistic (X2C), with density fitting and no counterpoise correction. The functionals are in x2c-TZVPPall with added diffuse functions, and the VV10 and rVV10 terms are evaluated on densities that were converged without them. CCSD(T) is on restricted Hartree–Fock orbitals in x2c-TZVPPall, with a frozen core, and without the empty natural orbitals that MP2 and HSE06 hardly fill. MP2 adds those orbitals and the step to x2c-QZVPPall with diffuse functions, without extrapolating. Whatever the cluster leaves out, such as most of a molecule's binding by dispersion, stays the hybrid's. As a test of the cut, the change from r²SCAN+rVV10 to HSE06-D3(BJ) in the reaction energy differs by 0.01 eV between cluster and slab, or 1% of that value. In six other cases, ωB97M-V's values on a cluster lay a mean 0.07 eV (6%) from its values on the whole slab in our DFT code, mostly binding more, and 0.19 eV (25%) for one adsorption.", "zero_point_terms": "They are harmonic, from the vibrations of 12 atoms at and around the reacting bonds, with all the others held. Each is for r²SCAN+rVV10's own states, and needn't suit a method whose value is between others. DFT's are from central differences of 0.03 Å, which soften the turning of an X–H, so that a free H₂'s or HF's reads up to about 200i cm⁻¹. "}, "known_errors": ["This sort of step missed our check against measurements. Against 4 measured apparent activation energies, of silanes with silica's OH and of water with Al–CH₃, with zero-point terms added, r²SCAN+rVV10 was off by 0.27 eV on average (31% of their mean size), and too low in 2. On the same structures the error was 0.26 eV (30%) in HSE06-D3(BJ), 0.28 eV (33%) in rev-vdW-DF2, 0.48 eV (56%) in RPBE. Of 5 differences over 0.3 eV between those cases, r²SCAN+rVV10 had the right sign in 3, and was off by 0.45 eV (55%) on average. One reference was measured in supercritical CO₂, and one is our slope through two measured rates. No barrier of a metal precursor, or on a nitride, was checked. As a rough test of energies, one molecule's ligand exchanges in r²SCAN+rVV10 released this share of a whole cycle's measured heat, which includes the film's condensation: 72% for Al₂O₃. These checks, and any counts of repeated searches, are from calculations in our DFT code, another code. On our DFT code's structures for 81 cases, VASP's barriers and energies differed from that code's by a mean 0.016 eV in r²SCAN+rVV10 (1.4% of their mean size), by 0.009 eV or less in HSE06-D3(BJ) and RPBE (under 1%), and by 0.031 eV in rev-vdW-DF2 (3%). In the 38 quickest of 64 cases that were repeated whole, r²SCAN+rVV10's values differed by a median 0.013 eV (1%). But three of those searches ended with another path or site, and had values up to fourfold, or 1.5 eV, apart.", "In 97 random steps of this kind, searched with one potential, a second search with twice the tries found a path more than 0.1 eV lower, or one with no barrier, in 16, where barriers averaged 0.9 eV. Three slower ones hadn't ended, and neither search can find a mechanism that wasn't among its routes.", "In our DFT code, a finer k-mesh moved barriers and reaction energies by under 0.01 eV on average (under 1%), and by 0.17 eV at most.", "Energies are electronic ones, extrapolated to no smearing, with no zero-point, thermal or entropy terms and no spin–orbit coupling. They hold for this slab and coverage, and the slab's size wasn't varied for this case."], "doubts": ["Some of these results are doubtful; see the notes after them."], "reacting_bonds": {"site_and_mechanism": "at the grafted Si, with the molecule's proton passed on by an OH bonded to one Si", "bonds_to_form": ["Si112–N116", "H117–O98", "H102–H113"], "bonds_to_break": ["N116–H117", "O98–H102", "Si112–H113"]}, "outcome": "One saddle was found on the path.", "values": [{"quantity": "barrier", "definition": "The energy of the saddle less that of the adsorbed complex. The path itself starts 0.10 eV above the latter, and no barrier between those two was calculated.", "eV": {"r²SCAN+rVV10": 1.55, "CCSD(T) on a cluster": null, "HSE06-D3(BJ)": 1.7, "rev-vdW-DF2": 1.43, "RPBE": 1.43, "ωB97M-V on a cluster": null}, "agreement": "The slab's 3 methods with dispersion span 0.27 eV, or 17% of r²SCAN+rVV10's value.", "zero_point_term_to_add_eV": {"r²SCAN+rVV10": -0.13}}, {"quantity": "saddle's energy from the gas", "definition": "The energy of the saddle less that of the reactants apart. It's negative where the saddle lies below the gas's level.", "eV": {"r²SCAN+rVV10": 0.58, "CCSD(T) on a cluster": 0.98, "HSE06-D3(BJ)": 0.7, "rev-vdW-DF2": 0.56, "RPBE": 1.04, "ωB97M-V on a cluster": 0.94}, "agreement": "The slab's 3 methods with dispersion agree on the sign, and span 0.14 eV, or 24% of r²SCAN+rVV10's value. RPBE, without dispersion, has the same sign as r²SCAN+rVV10.", "zero_point_term_to_add_eV": {"r²SCAN+rVV10": 0.04}}, {"quantity": "reverse barrier", "definition": "The energy of the saddle less that of the path's end.", "eV": {"r²SCAN+rVV10": 1.55, "CCSD(T) on a cluster": 1.89, "HSE06-D3(BJ)": 1.6, "rev-vdW-DF2": 1.5, "RPBE": 1.6, "ωB97M-V on a cluster": 1.84}, "agreement": "The slab's 3 methods with dispersion span 0.10 eV, or 6% of r²SCAN+rVV10's value.", "zero_point_term_to_add_eV": {"r²SCAN+rVV10": 0.13}}, {"quantity": "adsorption energy", "definition": "The energy of the adsorbed complex less that of the reactants apart. It's negative where the gas binds. In that state Si112–N116 formed already, though none of the step's bonds has parted. Only places near the reacting sites were searched.", "eV": {"r²SCAN+rVV10": -0.97, "CCSD(T) on a cluster": null, "HSE06-D3(BJ)": -1.0, "rev-vdW-DF2": -0.87, "RPBE": -0.39, "ωB97M-V on a cluster": null}, "agreement": "The slab's 3 methods with dispersion agree on the sign, and span 0.13 eV, or 13% of r²SCAN+rVV10's value. RPBE, without dispersion, has the same sign as r²SCAN+rVV10.", "zero_point_term_to_add_eV": {"r²SCAN+rVV10": 0.17}}, {"quantity": "reaction energy", "definition": "The energy of the products apart less that of the reactants apart. It's negative where the step releases energy. The surface after was relaxed from this path's end, and may not be in its lowest form.", "eV": {"r²SCAN+rVV10": -0.9, "CCSD(T) on a cluster": -0.83, "HSE06-D3(BJ)": -0.81, "rev-vdW-DF2": -0.87, "RPBE": -0.58, "ωB97M-V on a cluster": -0.82}, "agreement": "The slab's 3 methods with dispersion agree on the sign, and span 0.09 eV, or 10% of r²SCAN+rVV10's value. RPBE, without dispersion, has the same sign as r²SCAN+rVV10.", "zero_point_term_to_add_eV": {"r²SCAN+rVV10": -0.14}}, {"quantity": "reaction energy before anything leaves", "definition": "The energy of the path's end less that of the reactants apart.", "eV": {"r²SCAN+rVV10": -0.97, "CCSD(T) on a cluster": -0.91, "HSE06-D3(BJ)": -0.9, "rev-vdW-DF2": -0.95, "RPBE": -0.56, "ωB97M-V on a cluster": -0.9}, "agreement": "The slab's 3 methods with dispersion agree on the sign, and span 0.07 eV, or 7% of r²SCAN+rVV10's value. RPBE, without dispersion, has the same sign as r²SCAN+rVV10.", "zero_point_term_to_add_eV": {"r²SCAN+rVV10": -0.09}}, {"quantity": "desorption energy of what leaves", "definition": "The energy of the products apart less that of the path's end. It includes the surface's relaxation afterwards, and no barrier to it was searched for.", "eV": {"r²SCAN+rVV10": 0.07, "CCSD(T) on a cluster": 0.08, "HSE06-D3(BJ)": 0.09, "rev-vdW-DF2": 0.07, "RPBE": -0.02, "ωB97M-V on a cluster": 0.08}, "agreement": "The slab's 3 methods with dispersion agree on the sign, and span 0.02 eV.", "zero_point_term_to_add_eV": {"r²SCAN+rVV10": -0.05}}], "rate_constants": {"about": "log₁₀ of rates in s⁻¹ over one saddle at one site, by harmonic transition-state theory. Each takes its method's energies, and r²SCAN+rVV10's quantum vibrations of the atoms that the zero-point terms cover, with those under 50 cm⁻¹ raised to that. The spread is that of the methods with dispersion. It isn't the whole error, since tunnelling, other paths, anharmonic motion and the other atoms' entropy are left out. None is given where a barrier is too low for the theory, or from a molecule that the method binds by under 3kT. They haven't been checked against measurements, and aren't rates of growth or etching.", "tables": [{"of": "From the gas over the saddle. It's for a free site and an ideal gas at 1 Torr, and holds while adsorbed molecules mostly desorb again. None is given where they would mostly fill the site.", "rates": [{"celsius": 100, "log10_per_second": {"r²SCAN+rVV10": null, "CCSD(T) on a cluster": null, "HSE06-D3(BJ)": null, "rev-vdW-DF2": -6.8, "RPBE": -13.3, "ωB97M-V on a cluster": null}}, {"celsius": 200, "log10_per_second": {"r²SCAN+rVV10": -5.5, "CCSD(T) on a cluster": -9.8, "HSE06-D3(BJ)": -6.8, "rev-vdW-DF2": -5.3, "RPBE": -10.4, "ωB97M-V on a cluster": -9.3}, "spread_in_decades": 4.5}, {"celsius": 300, "log10_per_second": {"r²SCAN+rVV10": -4.5, "CCSD(T) on a cluster": -8.0, "HSE06-D3(BJ)": -5.5, "rev-vdW-DF2": -4.3, "RPBE": -8.5, "ωB97M-V on a cluster": -7.6}, "spread_in_decades": 3.7}, {"celsius": 400, "log10_per_second": {"r²SCAN+rVV10": -3.8, "CCSD(T) on a cluster": -6.7, "HSE06-D3(BJ)": -4.6, "rev-vdW-DF2": -3.6, "RPBE": -7.2, "ωB97M-V on a cluster": -6.4}, "spread_in_decades": 3.1}]}, {"of": "From the adsorbed complex over the saddle. The molecule can desorb instead, so this doesn't rank gases by how readily they react.", "rates": [{"celsius": 100, "log10_per_second": {"r²SCAN+rVV10": -7.3, "HSE06-D3(BJ)": -9.3, "rev-vdW-DF2": -5.7, "RPBE": -5.7}, "spread_in_decades": 3.6}, {"celsius": 200, "log10_per_second": {"r²SCAN+rVV10": -3.3, "HSE06-D3(BJ)": -4.9, "rev-vdW-DF2": -2.0, "RPBE": -2.0}, "spread_in_decades": 2.9}, {"celsius": 300, "log10_per_second": {"r²SCAN+rVV10": -0.8, "HSE06-D3(BJ)": -2.0, "rev-vdW-DF2": 0.3, "RPBE": 0.3}, "spread_in_decades": 2.3}, {"celsius": 400, "log10_per_second": {"r²SCAN+rVV10": 1.1, "HSE06-D3(BJ)": 0.0, "rev-vdW-DF2": 2.0, "RPBE": 2.0}, "spread_in_decades": 2.0}]}]}, "notes": ["A separate search over sites and conformers found no product of this equation alone that lies more than 0.05 eV below this path's.", "CCSD(T) on a cluster gave no energy for the adsorbed complex. That calculation wasn't run.", "ωB97M-V on a cluster gave no energy for the adsorbed complex. That calculation wasn't run.", "HSE06-D3(BJ)'s exact exchange is on VASP's coarser grid (PRECFOCK = Fast). "], "states": {"about": "All of these are r²SCAN+rVV10's, unless a key names another method. An atom's number is its place in the cell, and a bonded neighbour is any atom within about 1.3 times the sum of the covalent radii, which at a saddle can be a mere contact. Energies count from the surface before the step, with any arriving gas far away. An imaginary wavenumber is from DFT's curvature along a direction that the optimiser's model gave, so its size is roughly a lower limit. Stiff vibrations are the harmonic ones above 1300 cm⁻¹, of the atoms around the reacting bonds alone. A slab's gap and edges are those of the whole thin slab at its k-points, surface states and underside included, so they aren't the material's own. Where a molecule has no bound empty level, its LUMO is a state of its box. The dipole is the whole cell's, and is positive where its positive end is on top. Bader's charges are from VASP's smooth valence density, in basins that critic2 found, and in tests lay up to 0.23 e from those of our DFT code (about 6% of Si's, and 10% of H's). ", "in_order": [{"state": "the surface before the step", "is": "a minimum", "lengths_Å": {"H102–H113": 2.49, "O98–H102": 0.96, "Si112–H113": 1.47}, "stiff_vibrations_per_cm": [2262, 2278, 3838], "bonded_neighbours_Å": {"O98": "H102 0.96, Si74 1.63", "H102": "O98 0.96", "Si112": "H113 1.47, H114 1.47, O105 1.61, I115 2.47", "H113": "Si112 1.47"}, "bader_charges_e": {"O98": -1.47, "H102": 0.66, "Si112": 2.68, "H113": -0.62}, "gap_eV": {"r²SCAN+rVV10": 5.65, "HSE06-D3(BJ)": 6.28}, "band_edges_from_the_vacuum_eV": {"r²SCAN+rVV10": {"highest_filled": -7.12, "lowest_empty": -1.46}, "HSE06-D3(BJ)": {"highest_filled": -7.59, "lowest_empty": -1.31}}, "dipole_e_Å": 0.01}, {"state": "the arriving gas", "is": "a molecule of NH₃", "lengths_Å": {"N116–H117": 1.01}, "stiff_vibrations_per_cm": [1663, 1665, 3449, 3570, 3574], "bonded_neighbours_Å": {"N116": "H118 1.01, H117 1.01, H119 1.01", "H117": "N116 1.01"}, "bader_charges_e": {"N116": -1.23, "H117": 0.41}, "homo_lumo_gap_eV": {"r²SCAN+rVV10": 6.21, "HSE06-D3(BJ)": 6.75}}, {"state": "the adsorbed complex", "is": "a minimum off the path, the lowest that was found with the gas whole, which may lie at another site", "energy_eV": -0.97, "lengths_Å": {"N116–H117": 1.02, "N116–Si112": 1.98, "H117–Si112": 2.45}, "bonded_neighbours_Å": {"Si112": "H114 1.47, H113 1.47, O105 1.63, N116 1.98, I115 2.84", "N116": "H119 1.02, H117 1.02, H118 1.03, Si112 1.98", "H117": "N116 1.02"}, "bader_charges_e": {"Si112": 2.76, "N116": -1.42, "H117": 0.5, "sum over the atoms from the gas": 0.06}, "gap_eV": {"r²SCAN+rVV10": 4.43, "HSE06-D3(BJ)": 5.0}, "dipole_e_Å": 0.04}, {"state": "the path's start", "is": "a minimum", "energy_eV": -0.87, "lengths_Å": {"Si112–N116": 2.0, "H117–O98": 2.17, "H102–H113": 2.4, "N116–H117": 1.02, "O98–H102": 0.97, "Si112–H113": 1.47}}, {"state": "the saddle", "is": "a saddle", "energy_eV": 0.58, "lengths_Å": {"Si112–N116": 1.85, "H117–O98": 1.55, "H102–H113": 0.89, "N116–H117": 1.08, "O98–H102": 1.37, "Si112–H113": 1.92}, "angles_deg": {"H117–N116–Si112": 111, "H113–Si112–N116": 84, "N116–H117–O98": 161, "H102–O98–H117": 74, "O98–H102–H113": 168, "Si112–H113–H102": 117}, "imaginary_wavenumber_per_cm": 603, "bonded_neighbours_Å": {"O98": "Si74 1.59", "H102": "H113 0.89", "Si112": "H114 1.48, O105 1.61, N116 1.85, I115 2.47", "H113": "H102 0.89", "N116": "H119 1.02, H118 1.03, H117 1.08, Si112 1.85", "H117": "N116 1.08"}, "bader_charges_e": {"O98": -1.47, "H102": 0.36, "Si112": 2.73, "H113": -0.42, "N116": -1.54, "H117": 0.57}, "gap_eV": {"r²SCAN+rVV10": 4.66, "HSE06-D3(BJ)": 5.4}, "dipole_e_Å": 0.17}, {"state": "the path's end", "is": "a minimum", "energy_eV": -0.97, "lengths_Å": {"Si112–N116": 1.72, "H117–O98": 0.99, "H102–H113": 0.75, "N116–H117": 1.81, "O98–H102": 2.56, "Si112–H113": 5.52}, "stiff_vibrations_per_cm": [1563, 2257, 3196, 3410, 3560, 4324], "bonded_neighbours_Å": {"O98": "H117 0.99, Si74 1.61", "H102": "H113 0.75", "Si112": "H114 1.47, O105 1.61, N116 1.72, I115 2.46", "H113": "H102 0.75", "N116": "H119 1.01, H118 1.02, Si112 1.72", "H117": "O98 0.99"}, "bader_charges_e": {"O98": -1.5, "H102": 0.04, "Si112": 2.82, "H113": -0.04, "N116": -1.66, "H117": 0.66}, "gap_eV": {"r²SCAN+rVV10": 5.93, "HSE06-D3(BJ)": 6.56}, "dipole_e_Å": 0.18}, {"state": "the surface after the step", "is": "a minimum", "lengths_Å": {"Si112–N116": 1.72, "H117–O98": 0.99, "N116–H117": 1.82}, "stiff_vibrations_per_cm": [1564, 2257, 3211, 3412, 3562], "bonded_neighbours_Å": {"O98": "H117 0.99, Si74 1.61", "Si112": "H114 1.47, O105 1.61, N116 1.72, I115 2.46", "N116": "H119 1.01, H118 1.02, Si112 1.72", "H117": "O98 0.99"}, "bader_charges_e": {"O98": -1.5, "Si112": 2.82, "N116": -1.65, "H117": 0.66}, "gap_eV": {"r²SCAN+rVV10": 5.91, "HSE06-D3(BJ)": 6.52}, "band_edges_from_the_vacuum_eV": {"r²SCAN+rVV10": {"highest_filled": -7.17, "lowest_empty": -1.26}, "HSE06-D3(BJ)": {"highest_filled": -7.64, "lowest_empty": -1.12}}, "dipole_e_Å": 0.18}, {"state": "the leaving gas", "is": "a molecule of H₂", "lengths_Å": {"H102–H113": 0.74}, "stiff_vibrations_per_cm": [4376], "bonded_neighbours_Å": {"H102": "H113 0.74", "H113": "H102 0.74"}, "bader_charges_e": {"H102": 0.03, "H113": -0.03}, "homo_lumo_gap_eV": {"r²SCAN+rVV10": 10.86, "HSE06-D3(BJ)": 11.46}}]}, "structures": {"about": "Positions in Å of the reacting groups and the atoms that hold them, with the vacuum along +z. The slab is periodic in its plane, so two bonded atoms may be printed a cell apart. The minima and saddles are r²SCAN+rVV10's.", "the path's start": "Si74 1.17 10.60 12.35; O98 1.29 11.16 13.88; H102 1.15 12.10 14.06; O105 4.80 11.62 14.22; Si112 4.08 11.79 15.69; H113 2.66 12.11 15.92; H114 4.96 11.56 16.85; I115 4.44 14.51 15.77; N116 3.52 9.88 15.55; H117 2.67 9.90 14.98; H118 4.19 9.27 15.07; H119 3.27 9.46 16.44", "the saddle": "Si74 1.19 10.60 12.43; O98 1.30 11.11 13.93; H102 2.25 11.93 14.48; O105 5.00 11.64 14.22; Si112 4.30 11.21 15.61; H113 2.88 12.33 14.96; H114 5.36 10.38 16.23; I115 3.87 12.66 17.57; N116 3.09 9.85 15.33; H117 2.23 10.19 14.76; H118 3.59 9.11 14.81; H119 2.77 9.45 16.21", "the path's end": "Si74 1.19 10.60 12.39; O98 1.31 11.24 13.86; H102 -0.48 12.22 15.39; O105 4.98 11.61 14.20; Si112 4.41 11.30 15.67; H113 -0.97 12.51 15.88; H114 5.54 11.02 16.57; I115 3.24 13.24 16.62; N116 3.24 10.04 15.51; H117 1.94 10.78 14.48; H118 3.60 9.23 15.00; H119 2.76 9.74 16.35"}, "notes_on_the_results": {"doubts": ["Another proposed path, which might be lower, came to nothing in DFT. It reacted in another way first."]}, "run_times": ["search for the lowest product with the learned potential PET-MAD and D3(BJ), 2 runs (117 to 119 atoms): 468 to 481 s each on 16 vCPUs (AMD EPYC).", "first guesses at the step's saddles with the learned potential PET-MAD and D3(BJ), 2 runs (117 to 119 atoms): 316 to 406 s each on 16 vCPUs (AMD EPYC, Intel Xeon).", "relaxations with a learned potential, and not DFT, 3 runs (115 to 119 atoms): 23 to 47 s each on one shared H100.", "checks of the proposed structures with the learned potential PET-MAD and D3(BJ), 3 runs (117 to 119 atoms): 46 to 330 s each on 8 vCPUs (AMD EPYC).", "search for the step's paths with the learned potential PET-MAD and D3(BJ) (119 atoms): 3,859 s on 16 vCPUs (Intel Xeon).", "searches for saddles and their ends with a learned potential, and not DFT, 3 runs (119 atoms): 26 to 290 s each on one shared H100.", "single points of a molecule or a capped cluster in HSE06-D3(BJ), ωB97M-V, r²SCAN+rVV10, in a triple-zeta basis, in PySCF, 6 runs (2 to 16 atoms): 4 to 174 s each on 8 vCPUs (AMD EPYC, Intel Xeon).", "CCSD(T) of a molecule or a capped cluster in a triple-zeta basis, with MP2 in a quadruple-zeta one, in PySCF, 3 runs (2 to 12 atoms): 4 to 163 s each on 8 vCPUs (AMD EPYC, Intel Xeon).", "CCSD(T) of a molecule or a capped cluster in a triple-zeta basis, with MP2 in a quadruple-zeta one, in PySCF, 3 runs (14 to 16 atoms): 157 to 193 s each on 16 vCPUs (AMD EPYC)."]}